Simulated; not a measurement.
{"title": "Selective deposition: Ru(tmm)(CO)₃ [tricarbonyl(trimethylenemethane)ruthenium] on a layer of the inhibitor EtOH [ethanol] on bare Pt(111)", "layer": {"each_molecule_binds_by": "EtOH → C₂H₅O* + ½ H₂", "molecules_in_the_full_cell": 7, "molecules_per_nm2": 4.2, "note": "The layer is taken as given here, whether or not it would form and last at a process's temperature."}, "notation": "A star marks what is bound to the surface, and an inhibitor's group is written as its formula in square brackets.", "series": [{"series": "Selective deposition: Ru(tmm)(CO)₃ [tricarbonyl(trimethylenemethane)ruthenium] on a layer of EtOH [ethanol] on each surface", "what_changes": "the surface"}, {"series": "Selective deposition: each precursor on a layer of EtOH [ethanol] on bare Pt(111)", "what_changes": "the precursor"}, {"series": "Selective deposition: Ru(tmm)(CO)₃ [tricarbonyl(trimethylenemethane)ruthenium] on a layer of each inhibitor on bare Pt(111)", "what_changes": "the inhibitor"}], "method": {"slab": "The slab was cut from the bulk crystal, with 4 atomic layers. The lowest 2 are held at the bulk's places. Its pattern was then repeated in a wider cell. Learned potentials proposed the layer's packing. For this record DFT relaxed all but the 50 held atoms of the slab's 156 (Pt₁₀₀C₁₄H₃₅O₇), in a periodic cell of 13.88 by 13.88 Å at 120° (1.67 nm²) that is 30 Å high. Those atoms and that height are the full layer's.", "dft": "Plane-wave PAW DFT, with a cutoff of 570 eV (around which the plane waves fade out), a 2×2 mesh of k-points shifted from Γ by 0.5 and 0.5 of a step, Gaussian smearing of 0.2 eV and a dipole correction. Each gas is one molecule in a box, at the same cutoff. Structures were converged on r²SCAN+rVV10's own forces, to 0.05 eV/Å, or at worst 0.1, unless a doubt says otherwise, by our optimiser, in which a learned potential only chooses the next point. Each energy is then a single point with a search for lower electronic states, magnetic ones included. The values in optB88-vdW and rev-vdW-DF2 are such single points on r²SCAN+rVV10's structures, and not those methods' own minima or saddles.", "search": "The structures were proposed by the potential PET-MAD (PET-MAD-S 1.6, learned from r²SCAN without spin), with D3(BJ) added. For binding, the whole precursor was dropped on the layer from up to 32 starts, and the lowest were briefly annealed with the layer. A reaction's own start counts as bound too, unless the potential's way in to it has a hump that would hinder it. A lower start behind such a hump is noted, or listed as a reaction if it binds by over 1.8 eV. Each search's energies count from the lowest, in DFT, of a few forms of the layer alone, among them any lower one that it had itself made. These reactions were searched, unless a note says otherwise: the sort that is fastest on the clean face and up to two others, at the roomiest places that the layer leaves, and the likeliest of a few sorts of attack on the inhibitor. For each, the precursor was lowered into the layer from up to 32 starts, held with its bonds half made, and annealed. The lowest structures were climbed to saddles, or scanned along those bonds. Where the top was low, the precursor was also drawn back out by stages, to look for a higher point on its way in. DFT then converged the best path's top and its products, but didn't follow the path between them. A saddle has a negative curvature in DFT along the reacting bonds, and may have soft unstable motions besides. Where none was reached, the top is a structure that springs held, without the springs' energy, which can lie above or below the true saddle. Where the way in has a top too, the values are for the one whose free energy at 500 K is estimated to be higher, and each rate takes whichever is higher by its own method and temperature. A second learned potential also annealed some of the best structures, and its structure is used where DFT found that clearly lower. A lower pose or path, or another reaction altogether, may exist.", "states": "All of these are r²SCAN+rVV10's, unless a key names another method. An atom's number is its place in the cell, and a bonded neighbour is any atom within about 1.3 times the sum of the covalent radii, which at a saddle can be a mere contact. Energies count from the surface before the step, with any arriving gas far away. The dipole is the whole cell's, and is positive where its positive end is on top. The room above a site is the mean distance to the inhibitors' nearest heavy atom from points 1.5, 3 and 4.5 Å above it, each counted up to 6 Å. Positions are those of the precursor and the atoms that hold it, with the vacuum along +z.", "rates": "Rates are by transition-state theory, from each named method's energies on r²SCAN+rVV10's structures, with a value for each temperature. The spread is the range of the methods' logarithms. rev-vdW-DF2 and optB88-vdW are close kin, so their agreement shows little. Gases are ideal, with their translation, rigid rotation, symmetry number and spin. Estimated vibrations come from a rule of ours, which turns a gas's rigid motions into soft vibrations and is fitted to calculated ones, so their prefactors are only typical ones. On 919 calculated states, most of them outside that fit, it misses the free energy's thermal part by 12% on average (about 13-fold in a rate at 280 °C), and by far more with bulky ligands, so it's shifted to match a like calculated state where there is one. For a bulky precursor that is bonded or reacting on an insulator's layer, that shift instead comes from fits of ours to how tightly its structure is held, made on about 4,000 calculated states. With each face left out in turn, they miss those states' thermal part by 5% on average (about threefold in a rate at 250 °C). They're less sure in the most crowded states, and at a top that is no saddle. On a conductor's layer the same fits are used, and are less sure, since they were made on insulators. They're corrected there by half of their mean miss on the clean face, for that precursor or else for others. Every site is taken to cover 0.2 nm², to match the calculated one, to ignore its neighbours and to trap each molecule that strikes it while it's empty. Desorption follows from that by detailed balance. “At once” marks a constant over kT/h, about 10¹³ s⁻¹, where this theory fails and no spread is given. A reaction's rate is how fast an unreacted site is converted for good, if that were its only reaction. A product can fall back until its by-product leaves, or until a further step uses it up, which is assumed to take a second. Only the time that a site spends unreacted is counted, so a rate can exceed that step's. An H atom that splits off an arriving molecule on a metal is assumed not to return. The rate includes the wait for a molecule, so it can't exceed the collisions, and methods that all reach that limit may still differ on the barrier. Tunnelling, other conformers and a weakly bound molecule's free gliding are left out, so the spread isn't the whole error. These are single steps on an ideal face, and not rates of growth."}, "known_errors": ["This method's transition states missed our check against measurements: r²SCAN+rVV10 put 18 of 19, mostly of small molecules on silicon and metals, lower against the gas than experiments do, and was off by 0.38 eV on average (76% of their mean size, or 3.7 decades in a rate at 250 °C), and rev-vdW-DF2 by 0.30 eV (59%). A second check judged r²SCAN+rVV10's mean errors by pass marks that we fixed beforehand. Its measurements are mostly of small molecules, and its desorptions mostly of weakly bound ones, near 200 K. The 55 free-energy barriers to desorption from metals were 22% off, mostly too high, which passes, but is no better than guessing one value for all (rev-vdW-DF2 was 30% off, mostly too low, and misses). Without Au and Ag r²SCAN+rVV10's error is 32%, which would miss. The 31 on bare oxides and graphite were 18% off, which passes (rev-vdW-DF2 was 29% off, and misses). The 20 prefactors of desorption were 1.5 decades off, mostly too high, which only just passes, but is no better than guessing one value for all. The 16 free-energy barriers to a first reaction on metals were 26% off, mostly too low, which misses (rev-vdW-DF2 was 26% off, mostly too low, and misses). The 14 free-energy barriers to a layer's decomposition on metals were 51% off, mostly too high, which misses, and is no better than guessing one value for all (rev-vdW-DF2 was 50% off, and misses). The worst was four times too high, in a perfect layer that left its fragments no free site, and 3 more layers gave no value. The 10 chances that a precursor reacts at a collision were 4.2 decades off, too high in 8, which misses, and is no better than guessing one value for all (rev-vdW-DF2 was 4.0 decades off, too high in 8, and misses). About half of those references are our estimates from the dose that saturates a face, whereas the calculation is for its best site. The 12 chances that H₂ or CH₄ reacts at a collision with a metal were 1.6 decades off, too high in 12, which passes (rev-vdW-DF2 was 1.0 decades off, too high in 10, and passes). The 43 full layers' densities were 27% off, which misses. On metals the outcome was right for 42 of 43 molecules that react on heating, and 18 of 27 that leave whole, which misses. Another 5 of its slowest cases hadn't ended. No rate was checked for a precursor of Mo, Ru or Hf, on a native oxide, or for any precursor on a layer.", "The layer is one packing in a small periodic cell, on an ideal slab, and a missing molecule repeats in every cell. A real layer has a range of gaps, and boundaries and dirt, and can spread aside to make room. A co-reactant can also change it, as by hydrolysing a silane's remaining ligands. So these numbers don't say whether a real film grows. No barrier in a layer has been checked against a measurement.", "Forty cases on layers were searched again, from another seed and with twice the effort. In r²SCAN+rVV10, 76 bound states moved by 0.06 eV on average (5% of the binding), and three were lower by 0.2 to 0.9 eV. 126 reactions' tops moved by 0.15 eV (13% of their mean distance from the gas's level): 12 were lower by 0.2 to 1.3 eV, and 14 higher by 0.2 to 1.0. So the fastest rate at 250 °C moved over a hundredfold on 17 of 75 faces. Both searches share their potentials and their rules for sites, and can miss the same path.", "Outside the rates, energies are electronic ones, extrapolated to no smearing, with no zero-point, thermal or entropy terms and no spin–orbit coupling. They hold for this slab and coverage, and the slab's size wasn't varied for this case.", "These are calculated steps on ideal slabs, and no forecast of whether or where a film grows, even where the methods agree. A rule that we built on such steps called 22 of 50 published cases of selective deposition rightly (44%), where always saying “no selectivity” gets 25."], "on_the_full_layer": {"the_layer_alone": {"room_above_the_roomiest_site_Å": 2.8, "work_function_eV": 4.54, "dipole_e_Å": 1.17}, "binding": {"value": {"quantity": "adsorption energy of the whole precursor, which is negative where it binds", "eV": {"r²SCAN+rVV10": -0.52, "optB88-vdW": -0.58, "rev-vdW-DF2": -0.38}, "agreement": "The slab's 3 methods with dispersion agree on the sign, and span 0.20 eV, or 38% of r²SCAN+rVV10's value."}, "held_by": "hydrogen bonding of its O to an inhibitor's H", "shortest_distances_Å": {"its O to an inhibitor's H": 2.16}, "height_of_its_Ru_above_the_undisturbed_layer's_highest_heavy_atom_Å": 3.2, "bader_charge_of_the_bound_molecule_e": -0.01, "notes_on_the_results": {"doubts": ["The search met a form of the layer that lies 0.23 eV below the one that it was given, and its energies count from that."]}}, "reactions": [{"sort": "scission of its Ru–CO bond", "equation": "Ru(tmm)(CO)₃ → Ru(tmm)(CO)₂* + CO*"}, {"sort": "scission of one of its C–H bonds", "equation": "Ru(tmm)(CO)₃ → C₇H₅O₃Ru* + H*, by C–H scission", "outcome": "DFT converged a saddle, which in the learned potential leads from the whole precursor to the products. On the way in between the inhibitors, the potential found no hump that lay above both its own top of the reaction and a level 1.1 eV under the gas.", "values": [{"quantity": "energy of the saddle, from the layer and the gas apart", "eV": {"r²SCAN+rVV10": 1.31, "optB88-vdW": 1.43, "rev-vdW-DF2": 1.59}, "agreement": "The slab's 3 methods with dispersion agree on the sign, and span 0.28 eV, or 21% of r²SCAN+rVV10's value."}, {"quantity": "barrier, from the bound precursor to the saddle", "eV": {"r²SCAN+rVV10": 1.83, "optB88-vdW": 2.02, "rev-vdW-DF2": 1.97}, "agreement": "The slab's 3 methods with dispersion span 0.19 eV, or 10% of r²SCAN+rVV10's value."}, {"quantity": "that top less the same reaction's on the clean face, each from its own reactants apart, in its own cell and at its own best site, which needn't be the same one", "eV": {"r²SCAN+rVV10": 4.34, "optB88-vdW": 3.64, "rev-vdW-DF2": 3.92}, "agreement": "The slab's 3 methods with dispersion agree on the sign, and span 0.70 eV, or 16% of r²SCAN+rVV10's value."}, {"quantity": "reaction energy with all the products on the surface, from the layer and the gas apart", "eV": {"r²SCAN+rVV10": 0.73, "optB88-vdW": 1.0, "rev-vdW-DF2": 1.1}, "agreement": "The slab's 3 methods with dispersion agree on the sign, and span 0.37 eV, or 51% of r²SCAN+rVV10's value."}], "states": [{"state": "the reaction's top", "energy_eV": 1.31, "lengths_Å": {"C158–H163": 1.69, "H163–Pt84": 2.48, "C158–Pt84": 2.01}, "height_of_its_Ru_above_the_undisturbed_layer's_highest_heavy_atom_Å": 1.6, "bonded_neighbours_Å": {"Pt84": "C158 2.01, 9 Pt at 2.73 to 2.97", "C158": "H162 1.08, C159 1.43, Pt84 2.01", "H163": "Pt81 1.66"}, "bader_charges_e": {"Pt84": 0.1, "C158": -0.16, "H163": 0.03}, "work_function_eV": 4.6, "dipole_e_Å": 1.12}, {"state": "the products on the surface", "energy_eV": 0.73, "lengths_Å": {"C158–H163": 2.99, "H163–Pt84": 4.35, "C158–Pt84": 2.13}, "height_of_its_Ru_above_the_undisturbed_layer's_highest_heavy_atom_Å": 1.6, "bonded_neighbours_Å": {"Pt84": "C158 2.13, 9 Pt at 2.71 to 2.89", "C158": "H162 1.10, C159 1.45, Pt81 2.06, Pt84 2.13", "H163": "Pt95 1.72, Pt81 1.75"}, "bader_charges_e": {"Pt84": 0.03, "C158": -0.18, "H163": -0.03}, "work_function_eV": 4.69, "dipole_e_Å": 1.04}], "notes_on_the_results": {"doubts": ["The search met a form of the layer that lies 0.23 eV below the one that it was given, and its energies count from that."]}}, {"sort": "an attack at a lone pair of the inhibitor's O", "equation": "[C₂H₅O]* + Ru(tmm)(CO)₃ → [C₂H₅O]Ru(tmm)(CO)₂* + CO", "outcome": "DFT converged a saddle. On the way in between the inhibitors, the potential found no hump that lay above both its own top of the reaction and a level 1.1 eV under the gas.", "doubts": ["Some of these results are doubtful; see the notes after them."], "values": [{"quantity": "energy of the saddle, from the layer and the gas apart", "eV": {"r²SCAN+rVV10": 1.17, "optB88-vdW": 1.0, "rev-vdW-DF2": 1.29}, "agreement": "The slab's 3 methods with dispersion agree on the sign, and span 0.29 eV, or 25% of r²SCAN+rVV10's value."}, {"quantity": "barrier, from the bound precursor to the saddle", "eV": {"r²SCAN+rVV10": 1.69, "optB88-vdW": 1.58, "rev-vdW-DF2": 1.67}, "agreement": "The slab's 3 methods with dispersion span 0.11 eV, or 7% of r²SCAN+rVV10's value."}, {"quantity": "reaction energy with all the products on the surface, from the layer and the gas apart", "eV": {"r²SCAN+rVV10": 0.87, "optB88-vdW": 0.71, "rev-vdW-DF2": 1.0}, "agreement": "The slab's 3 methods with dispersion agree on the sign, and span 0.29 eV, or 33% of r²SCAN+rVV10's value."}, {"quantity": "reaction energy with its last product in the gas, from the layer and the gas apart", "eV": {"r²SCAN+rVV10": 1.1, "optB88-vdW": 0.98, "rev-vdW-DF2": 1.2}, "agreement": "The slab's 3 methods with dispersion agree on the sign, and span 0.22 eV, or 20% of r²SCAN+rVV10's value."}], "states": [{"state": "the reaction's top", "energy_eV": 1.17, "lengths_Å": {"Ru157–O119": 2.71, "Ru157–C168": 2.73}, "height_of_its_Ru_above_the_undisturbed_layer's_highest_heavy_atom_Å": 2.6, "bonded_neighbours_Å": {"O119": "H124 0.98, C118 1.40", "Ru157": "C172 1.88, C170 1.88, C159 2.07, C161 2.14, C160 2.26, C158 2.29", "C168": "O169 1.14"}, "bader_charges_e": {"O119": -1.15, "Ru157": 0.87, "C168": 1.11}, "work_function_eV": 4.73, "dipole_e_Å": 1.0}, {"state": "the products on the surface", "energy_eV": 0.87, "lengths_Å": {"Ru157–O119": 2.35, "Ru157–C168": 4.25}, "height_of_its_Ru_above_the_undisturbed_layer's_highest_heavy_atom_Å": 2.3, "bonded_neighbours_Å": {"O119": "H124 0.98, C118 1.43, Ru157 2.35", "Ru157": "C170 1.87, C172 1.89, C159 2.06, C161 2.15, C158 2.26, C160 2.26, O119 2.35", "C168": "O169 1.13"}, "bader_charges_e": {"O119": -1.15, "Ru157": 0.89, "C168": 1.2}, "work_function_eV": 4.93, "dipole_e_Å": 0.82}, {"state": "the surface without what leaves", "energy_eV": 1.1, "lengths_Å": {"Ru157–O119": 2.35}, "height_of_its_Ru_above_the_undisturbed_layer's_highest_heavy_atom_Å": 2.3, "bonded_neighbours_Å": {"O119": "H124 0.98, C118 1.43, Ru157 2.35", "Ru157": "C170 1.88, C172 1.89, C159 2.06, C161 2.15, C160 2.25, C158 2.26, O119 2.35"}, "bader_charges_e": {"O119": -1.15, "Ru157": 0.89}, "work_function_eV": 4.98, "dipole_e_Å": 0.77}], "positions_Å": {"the reaction's top": "C118 5.37 1.73 15.08; O119 6.54 1.30 15.74; H124 7.25 1.96 15.56; Ru157 6.53 1.47 18.44; C158 8.17 2.92 19.11; C159 8.34 1.55 19.45; C160 8.63 0.64 18.39; C161 7.35 1.05 20.37; H162 7.86 3.62 19.88; H163 8.74 3.32 18.28; H164 8.67 -0.41 18.61; H165 9.22 0.99 17.55; H166 7.36 0.00 20.63; H167 6.99 1.72 21.15; C168 6.26 3.86 17.16; O169 5.98 4.89 17.57; C170 4.99 2.31 19.14; O171 4.09 2.77 19.69; C172 5.69 -0.20 18.23; O173 5.21 -1.25 18.22"}, "notes_on_the_results": {"doubts": ["Its saddle wasn't followed down to the reactants and the products.", "The search met a form of the layer that lies 0.23 eV below the one that it was given, and its energies count from that."]}}], "rates": {"celsius": [150, 250, 350], "gas_pressure_Pa": 10, "log10_collisions_with_a_site_per_second": [4.2, 4.2, 4.1], "the_whole_molecule": {"vibrations": "estimated", "entropy_of_adsorption_J_per_mol_K_at_250_C_and_1_bar": -184, "desorption": {"log10_rate_constant_per_second": {"r²SCAN+rVV10": [12.7, "at once", "at once"], "rev-vdW-DF2": ["at once", "at once", "at once"], "optB88-vdW": [11.9, 13.0, "at once"]}}, "log10_share_of_sites_taken_if_it_did_not_react": {"r²SCAN+rVV10": [-8.5, -9.5, -10.1], "rev-vdW-DF2": [-10.1, -10.8, -11.2], "optB88-vdW": [-7.7, -8.9, -9.6], "spread": [2.4, 1.9, 1.6]}}, "reactions": [{"equation": "Ru(tmm)(CO)₃ → Ru(tmm)(CO)₂* + CO*"}, {"equation": "Ru(tmm)(CO)₃ → C₇H₅O₃Ru* + H*, by C–H scission", "note": "By r²SCAN+rVV10 at 150 °C its H could return within a second, so its rate holds only if that H is carried off.", "vibrations": "estimated", "over_its_transition_state_from_the_bound_molecule": {"log10_prefactor_per_second_at_250_C": 11.4, "log10_rate_constant_per_second": {"r²SCAN+rVV10": [-8.6, -4.8, -2.2], "rev-vdW-DF2": [-10.3, -6.2, -3.4], "optB88-vdW": [-10.8, -6.6, -3.7], "spread": [2.2, 1.8, 1.5]}}, "log10_rate_per_site_per_second_if_it_were_the_only_reaction": {"r²SCAN+rVV10": [-17.1, -14.3, -12.3], "rev-vdW-DF2": [-20.4, -17.0, -14.6], "optB88-vdW": [-18.5, -15.5, -13.3], "spread": [3.3, 2.7, 2.3]}}, {"equation": "[C₂H₅O]* + Ru(tmm)(CO)₃ → [C₂H₅O]Ru(tmm)(CO)₂* + CO, where the inhibitor's group is in square brackets", "vibrations": "estimated", "over_its_transition_state_from_the_bound_molecule": {"log10_prefactor_per_second_at_250_C": 12.6, "arrhenius_activation_energy_eV_at_250_C": {"r²SCAN+rVV10": 1.64, "rev-vdW-DF2": 1.62, "optB88-vdW": 1.53}, "log10_rate_constant_per_second": {"r²SCAN+rVV10": [-6.9, -3.2, -0.7], "rev-vdW-DF2": [-6.7, -3.1, -0.5], "optB88-vdW": [-5.7, -2.2, 0.2], "spread": [1.2, 1.0, 0.9]}}, "log10_reverse_rate_constant_per_second": {"r²SCAN+rVV10": [9.0, 9.6, 10.1], "rev-vdW-DF2": [9.2, 9.8, 10.2], "optB88-vdW": [9.1, 9.7, 10.2], "spread": [0.2, 0.2, 0.1]}, "desorption_of_its_by_product": "at once", "log10_chance_that_a_colliding_molecule_reacts_before_it_leaves": {"r²SCAN+rVV10": [-19.6, -16.8, -14.9], "rev-vdW-DF2": [-21.0, -18.0, -15.9], "optB88-vdW": [-17.6, -15.2, -13.5], "spread": [3.4, 2.8, 2.4]}, "log10_rate_per_site_per_second_if_it_were_the_only_reaction": {"r²SCAN+rVV10": [-15.4, -12.7, -10.8], "rev-vdW-DF2": [-16.8, -13.8, -11.8], "optB88-vdW": [-13.4, -11.0, -9.4], "spread": [3.4, 2.8, 2.4]}}]}}, "on_the_layer_with_one_molecule_missing": {"the_layer_alone": {"room_above_the_roomiest_site_Å": 3.5, "work_function_eV": 4.53, "dipole_e_Å": 1.19}, "binding": {"value": {"quantity": "adsorption energy of the whole precursor, which is negative where it binds", "eV": {"r²SCAN+rVV10": -0.78, "optB88-vdW": -0.79, "rev-vdW-DF2": -0.56}, "agreement": "The slab's 3 methods with dispersion agree on the sign, and span 0.23 eV, or 29% of r²SCAN+rVV10's value."}, "held_by": "no bond or hydrogen bond, going by distances", "shortest_distances_Å": {"its C to the face's Pt": 3.16}, "height_of_its_Ru_above_the_undisturbed_layer's_highest_heavy_atom_Å": 2.3, "bader_charge_of_the_bound_molecule_e": 0.01}, "reactions": [{"sort": "scission of its Ru–CO bond", "equation": "Ru(tmm)(CO)₃ → Ru(tmm)(CO)₂* + CO*"}, {"sort": "scission of one of its C–H bonds", "equation": "Ru(tmm)(CO)₃ → C₇H₅O₃Ru* + H*, by C–H scission", "outcome": "DFT converged a saddle, which in the learned potential leads from the whole precursor to the products. On the way in between the inhibitors, the potential found no hump that lay above both its own top of the reaction and a level 1.1 eV under the gas.", "values": [{"quantity": "energy of the saddle, from the layer and the gas apart", "eV": {"r²SCAN+rVV10": 0.37, "optB88-vdW": 0.62, "rev-vdW-DF2": 0.73}, "agreement": "The slab's 3 methods with dispersion agree on the sign, and span 0.36 eV, or 97% of r²SCAN+rVV10's value."}, {"quantity": "barrier, from the bound precursor to the saddle", "eV": {"r²SCAN+rVV10": 1.16, "optB88-vdW": 1.41, "rev-vdW-DF2": 1.29}, "agreement": "The slab's 3 methods with dispersion span 0.25 eV, or 22% of r²SCAN+rVV10's value."}, {"quantity": "that top less the same reaction's on the clean face, each from its own reactants apart, in its own cell and at its own best site, which needn't be the same one", "eV": {"r²SCAN+rVV10": 3.4, "optB88-vdW": 2.83, "rev-vdW-DF2": 3.05}, "agreement": "The slab's 3 methods with dispersion agree on the sign, and span 0.57 eV, or 17% of r²SCAN+rVV10's value."}, {"quantity": "reaction energy with all the products on the surface, from the layer and the gas apart", "eV": {"r²SCAN+rVV10": -0.12, "optB88-vdW": 0.18, "rev-vdW-DF2": 0.29}, "agreement": "The slab's 3 methods with dispersion disagree on the sign, and span 0.41 eV, or 342% of r²SCAN+rVV10's value."}], "states": [{"state": "the reaction's top", "energy_eV": 0.37, "lengths_Å": {"C150–H154": 1.53, "H154–Pt92": 1.64, "C150–Pt88": 2.21}, "height_of_its_Ru_above_the_undisturbed_layer's_highest_heavy_atom_Å": 1.4, "bonded_neighbours_Å": {"Pt88": "C150 2.21, 9 Pt at 2.75 to 2.90", "Pt92": "H154 1.64, C150 2.12, 9 Pt at 2.77 to 2.95", "C150": "H155 1.09, C151 1.46, Pt92 2.12, Pt88 2.21", "H154": "Pt92 1.64"}, "bader_charges_e": {"Pt88": 0.02, "Pt92": 0.04, "C150": -0.2, "H154": 0.04}, "work_function_eV": 4.62, "dipole_e_Å": 1.11}, {"state": "the products on the surface", "energy_eV": -0.12, "lengths_Å": {"C150–H154": 2.83, "H154–Pt92": 1.81, "C150–Pt88": 2.15}, "height_of_its_Ru_above_the_undisturbed_layer's_highest_heavy_atom_Å": 1.4, "bonded_neighbours_Å": {"Pt88": "C150 2.15, 9 Pt at 2.72 to 2.91", "Pt92": "H154 1.81, C150 2.04, 9 Pt at 2.72 to 2.96", "C150": "H155 1.10, C151 1.45, Pt92 2.04, Pt88 2.15", "H154": "Pt96 1.75, Pt92 1.81"}, "bader_charges_e": {"Pt88": 0.04, "Pt92": 0.1, "C150": -0.21, "H154": -0.06}, "work_function_eV": 4.61, "dipole_e_Å": 1.12}], "positions_Å": {"the reaction's top": "Pt88 8.31 1.56 12.93; Pt92 9.72 -0.82 13.00; Ru149 9.57 -0.61 17.24; C150 9.18 0.43 14.62; C151 8.25 0.11 15.69; C152 8.16 1.03 16.78; C153 7.82 -1.22 15.98; H154 10.05 -0.83 14.60; H155 9.90 1.19 14.93; H156 7.28 0.97 17.41; H157 8.61 2.01 16.67; H158 6.95 -1.37 16.60; H159 8.01 -1.99 15.24; C160 10.94 0.53 17.99; O161 11.69 1.21 18.51; C162 10.57 -2.24 17.44; O163 11.11 -3.20 17.75; C164 8.67 -0.88 18.85; O165 8.11 -1.04 19.84"}}, {"sort": "an attack at a lone pair of the inhibitor's O", "equation": "[C₂H₅O]* + Ru(tmm)(CO)₃ → [C₂H₅O]Ru(tmm)(CO)₂* + CO", "outcome": "DFT converged a saddle, which in the learned potential leads from the whole precursor to the products. On the way in between the inhibitors, the potential found no hump that lay above both its own top of the reaction and a level 1.1 eV under the gas.", "values": [{"quantity": "energy of the saddle, from the layer and the gas apart", "eV": {"r²SCAN+rVV10": 0.93, "optB88-vdW": 0.97, "rev-vdW-DF2": 1.24}, "agreement": "The slab's 3 methods with dispersion agree on the sign, and span 0.31 eV, or 33% of r²SCAN+rVV10's value."}, {"quantity": "barrier, from the bound precursor to the saddle", "eV": {"r²SCAN+rVV10": 1.71, "optB88-vdW": 1.77, "rev-vdW-DF2": 1.8}, "agreement": "The slab's 3 methods with dispersion span 0.09 eV, or 5% of r²SCAN+rVV10's value."}, {"quantity": "reaction energy with all the products on the surface, from the layer and the gas apart", "eV": {"r²SCAN+rVV10": 0.51, "optB88-vdW": 0.6, "rev-vdW-DF2": 0.84}, "agreement": "The slab's 3 methods with dispersion agree on the sign, and span 0.33 eV, or 65% of r²SCAN+rVV10's value."}, {"quantity": "reaction energy with its last product in the gas, from the layer and the gas apart", "eV": {"r²SCAN+rVV10": 0.67, "optB88-vdW": 0.8, "rev-vdW-DF2": 0.99}, "agreement": "The slab's 3 methods with dispersion agree on the sign, and span 0.32 eV, or 48% of r²SCAN+rVV10's value."}], "states": [{"state": "the reaction's top", "energy_eV": 0.93, "lengths_Å": {"Ru149–O111": 2.29, "Ru149–C160": 2.83}, "height_of_its_Ru_above_the_undisturbed_layer's_highest_heavy_atom_Å": 1.4, "bonded_neighbours_Å": {"O111": "H116 0.98, C110 1.45, Ru149 2.29", "Ru149": "C164 1.81, C162 1.91, C151 2.15, C153 2.20, C152 2.24, O111 2.29", "C160": "O161 1.13"}, "bader_charges_e": {"O111": -1.17, "Ru149": 0.94, "C160": 1.17}, "work_function_eV": 4.37, "dipole_e_Å": 1.34}, {"state": "the products on the surface", "energy_eV": 0.51, "lengths_Å": {"Ru149–O111": 2.17, "Ru149–C160": 6.68}, "height_of_its_Ru_above_the_undisturbed_layer's_highest_heavy_atom_Å": 0.9, "bonded_neighbours_Å": {"O111": "H116 0.99, C110 1.45, Ru149 2.17", "Ru149": "C164 1.83, C162 1.91, C151 2.08, C153 2.19, C152 2.25, C150 2.46, O111 2.17", "C160": "O161 1.13"}, "bader_charges_e": {"O111": -1.17, "Ru149": 0.97, "C160": 1.21}, "work_function_eV": 4.38, "dipole_e_Å": 1.33}, {"state": "the surface without what leaves", "energy_eV": 0.67, "lengths_Å": {"Ru149–O111": 2.17}, "height_of_its_Ru_above_the_undisturbed_layer's_highest_heavy_atom_Å": 0.9, "bonded_neighbours_Å": {"O111": "H116 0.99, C110 1.45, Ru149 2.17", "Ru149": "C164 1.83, C162 1.91, C151 2.08, C153 2.19, C152 2.25, C150 2.47, O111 2.17"}, "bader_charges_e": {"O111": -1.17, "Ru149": 0.97}, "work_function_eV": 4.38, "dipole_e_Å": 1.33}]}], "rates": {"celsius": [150, 250, 350], "gas_pressure_Pa": 10, "log10_collisions_with_a_site_per_second": [4.2, 4.2, 4.1], "the_whole_molecule": {"vibrations": "estimated", "entropy_of_adsorption_J_per_mol_K_at_250_C_and_1_bar": -184, "desorption": {"log10_prefactor_per_second_at_250_C": 17.6, "arrhenius_activation_energy_eV_at_250_C": {"r²SCAN+rVV10": 0.67, "optB88-vdW": 0.68}, "log10_rate_constant_per_second": {"r²SCAN+rVV10": [9.6, 11.1, 12.1], "rev-vdW-DF2": [12.2, "at once", "at once"], "optB88-vdW": [9.4, 11.0, 12.0], "spread": [2.8, null, null]}}, "log10_share_of_sites_taken_if_it_did_not_react": {"r²SCAN+rVV10": [-5.3, -6.9, -8.0], "rev-vdW-DF2": [-8.0, -9.1, -9.8], "optB88-vdW": [-5.2, -6.8, -7.9], "spread": [2.8, 2.3, 1.9]}}, "reactions": [{"equation": "Ru(tmm)(CO)₃ → Ru(tmm)(CO)₂* + CO*"}, {"equation": "Ru(tmm)(CO)₃ → C₇H₅O₃Ru* + H*, by C–H scission", "note": "By r²SCAN+rVV10 at 150 °C its H could return within a second, so its rate holds only if that H is carried off.", "vibrations": "estimated", "over_its_transition_state_from_the_bound_molecule": {"log10_prefactor_per_second_at_250_C": 11.6, "arrhenius_activation_energy_eV_at_250_C": {"r²SCAN+rVV10": 1.0, "rev-vdW-DF2": 1.13, "optB88-vdW": 1.26}, "log10_rate_constant_per_second": {"r²SCAN+rVV10": [-0.3, 2.0, 3.5], "rev-vdW-DF2": [-1.9, 0.7, 2.5], "optB88-vdW": [-3.4, -0.5, 1.4], "spread": [3.1, 2.5, 2.1]}}, "log10_reverse_rate_constant_per_second": {"r²SCAN+rVV10": [7.2, 8.2, 8.9], "rev-vdW-DF2": [7.9, 8.8, 9.4], "optB88-vdW": [7.9, 8.8, 9.4], "spread": [0.7, 0.6, 0.5]}, "log10_chance_that_a_colliding_molecule_reacts_before_it_leaves": {"r²SCAN+rVV10": [-9.9, -9.1, -8.6], "rev-vdW-DF2": [-14.1, -12.6, -11.5], "optB88-vdW": [-12.8, -11.5, -10.6], "spread": [4.2, 3.5, 2.9]}, "log10_rate_per_site_per_second_if_it_were_the_only_reaction": {"r²SCAN+rVV10": [-5.6, -5.0, -4.5], "rev-vdW-DF2": [-9.9, -8.4, -7.3], "optB88-vdW": [-8.6, -7.3, -6.5], "spread": [4.3, 3.4, 2.8]}}, {"equation": "[C₂H₅O]* + Ru(tmm)(CO)₃ → [C₂H₅O]Ru(tmm)(CO)₂* + CO, where the inhibitor's group is in square brackets", "vibrations": "estimated", "over_its_transition_state_from_the_bound_molecule": {"log10_prefactor_per_second_at_250_C": 12.0, "log10_rate_constant_per_second": {"r²SCAN+rVV10": [-7.7, -4.0, -1.4], "rev-vdW-DF2": [-8.8, -4.8, -2.1], "optB88-vdW": [-8.4, -4.5, -1.8], "spread": [1.1, 0.8, 0.7]}}, "log10_rate_per_site_per_second_if_it_were_the_only_reaction": {"r²SCAN+rVV10": [-13.1, -10.9, -9.4], "rev-vdW-DF2": [-16.8, -13.9, -11.9], "optB88-vdW": [-13.6, -11.3, -9.7], "spread": [3.7, 3.0, 2.5]}}]}}, "run_times": ["annealing of the layer with the learned potential PET-MAD and D3(BJ), 2 runs (148 to 156 atoms): 378 to 1,017 s each on 16 vCPUs (AMD EPYC, Intel Xeon).", "search for the precursor's poses on the layer with the learned potential PET-MAD and D3(BJ), 2 runs (165 to 173 atoms): 757 to 1,097 s each on 16 vCPUs (AMD EPYC, Intel Xeon).", "search for the precursor's reaction in the layer with the learned potential PET-MAD and D3(BJ), 6 runs (165 to 173 atoms): 2,502 to 4,754 s each on 16 vCPUs (AMD EPYC).", "r²SCAN+rVV10 relaxation of a molecule in the DFT code, with the learned potential PET-MAD choosing the steps, 2 runs (2 to 17 atoms): 12 to 77 s each on 8 vCPUs (AMD EPYC).", "r²SCAN+rVV10 single point of a molecule in the DFT code, with a search for lower electronic states, 2 runs (2 to 17 atoms): 19 to 88 s each on 8 vCPUs (AMD EPYC).", "r²SCAN+rVV10 relaxation, with the learned potential PET-MAD choosing the steps, 21 runs (148 to 173 atoms): 115 to 5,308 s each on 16 vCPUs (AMD EPYC, Intel Xeon).", "anneals by molecular dynamics, and relaxations with a learned potential, and not DFT, 12 runs (165 to 173 atoms): 116 to 235 s each on one shared H100.", "a run of the DFT code that needed more memory, 26 runs (148 to 173 atoms): 891 to 3,493 s each on 16 vCPUs (AMD EPYC, Intel Xeon).", "r²SCAN+rVV10 single point, with a search for lower electronic states, 18 runs (148 to 173 atoms): 1,218 to 4,290 s each on 32 vCPUs (AMD EPYC, Intel Xeon).", "r²SCAN+rVV10 single point, with a search for lower electronic states, 2 runs (156 to 165 atoms): 2,236 to 2,845 s each on 16 vCPUs (AMD EPYC).", "r²SCAN+rVV10 search for a saddle in the DFT code, with the learned potential PET-MAD choosing the steps, 11 runs (165 to 173 atoms): 521 to 2,289 s each on 16 vCPUs (AMD EPYC, Intel Xeon).", "r²SCAN+rVV10 held relaxation, with the learned potential PET-MAD choosing the steps, 3 runs (165 to 173 atoms): 687 to 2,630 s each on 16 vCPUs (Intel Xeon).", "rev-vdW-DF2 single point, with a search for lower electronic states, 5 runs (156 to 173 atoms): 550 to 1,868 s each on 32 vCPUs (AMD EPYC, Intel Xeon).", "optB88-vdW single point, with a search for lower electronic states, 17 runs (148 to 173 atoms): 1,141 to 3,673 s each on 16 vCPUs (AMD EPYC, Intel Xeon).", "rev-vdW-DF2 single point of a molecule in the DFT code, with a search for lower electronic states, 2 runs (2 to 17 atoms): 11 to 53 s each on 8 vCPUs (AMD EPYC, Intel Xeon).", "optB88-vdW single point of a molecule in the DFT code, with a search for lower electronic states, 2 runs (2 to 17 atoms): 10 to 62 s each on 8 vCPUs (AMD EPYC, Intel Xeon).", "optB88-vdW single point, with a search for lower electronic states, 3 runs (173 atoms): 738 to 1,095 s each on 32 vCPUs (Intel Xeon).", "rev-vdW-DF2 single point, with a search for lower electronic states, 15 runs (148 to 173 atoms): 1,057 to 5,223 s each on 16 vCPUs (AMD EPYC, Intel Xeon)."]}